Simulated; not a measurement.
{"formula": "Zr2Ta4Zn3C3", "space_group": "C2/c", "property": "electric field gradients and quadrupole couplings", "method": {"name": "r²SCAN", "program": "dft", "known_error": "In our tests on 74 crystals, 83 quadrupole couplings of various elements lay typically 10% from the measured ones, and within 25% four times in five, though small ones can be far off."}, "notes": ["The gradients are for atoms at rest. Vzz is the tensor's principal value of largest size. A coupling is the size of eQVzz/h, for the isotope's tabulated quadrupole moment Q (Stone, IAEA, INDC(NDS)-0833, 2021). A site's number counts its element's sites in the structure's order.", "Spin–orbit coupling is left out, which can move the gradients at and beside Ta. In our tests it moved some heavy elements' by next to nothing, and Bi's in Bi₂Se₃ by over half."], "caution": "Some of these results are doubtful; see the notes after them.", "structure": {"cell": {"a": 9.47, "b": 5.458, "c": 14.157, "beta": 103.1}, "sites": [["Zr", "8f", 0.0443, 0.0809, 0.8935], ["Ta", "8f", 0.1114, 0.4088, 0.0834], ["Ta", "8f", 0.2254, 0.42, 0.4166], ["Zn", "4e", 0, 0.4439, 0.25], ["Zn", "8f", 0.2364, 0.1513, 0.2517], ["C", "4c", 0.25, 0.25, 0], ["C", "8f", 0.0839, 0.2519, 0.5]], "relaxed_in": "r²SCAN", "starting_structure": "a calculated one from the Open Quantum Materials Database"}, "values": {"sites": {"Zr": {"Vzz_1e21_V_per_m2": 9.5, "asymmetry": 0.18, "isotope": "91Zr", "quadrupole_coupling_size_MHz": 40.4, "highest_NQR_line_MHz": 12.1}, "Ta1": {"Vzz_1e21_V_per_m2": 4.55, "asymmetry": 0.45, "isotope": "181Ta", "quadrupole_coupling_size_MHz": 349, "highest_NQR_line_MHz": 73.2}, "Ta2": {"Vzz_1e21_V_per_m2": 5.03, "asymmetry": 0.38, "isotope": "181Ta", "quadrupole_coupling_size_MHz": 386, "highest_NQR_line_MHz": 81.5}, "Zn1": {"Vzz_1e21_V_per_m2": -6.57, "asymmetry": 0.61, "Vzz_axis": "at 89° to its shortest bond (to Zn)", "isotope": "67Zn", "quadrupole_coupling_size_MHz": 19.4, "highest_NQR_line_MHz": 5.48}, "Zn2": {"Vzz_1e21_V_per_m2": -6.77, "asymmetry": 0.63, "Vzz_axis": "at 89° to its shortest bond (to Zn)", "isotope": "67Zn", "quadrupole_coupling_size_MHz": 20.0, "highest_NQR_line_MHz": 5.62}, "C1": {"Vzz_1e21_V_per_m2": 1.12, "asymmetry": 0.05}, "C2": {"Vzz_1e21_V_per_m2": -0.66, "asymmetry": 0.35}}}, "ground_state": {"method": "r²SCAN", "program": "dft", "energy_above_hull_meV_per_atom": 38, "magnetic_order": "none", "kind_of_order_is_decided_in_this_method": false}, "notes_on_the_results": {"notes": ["At Zr, Ta1, Ta2, C1 and C2, a coarser mesh of k-points may change the gradient by up to a quarter, or by 0.04 × 10²¹ V/m² where it is small.", "The remaining notes are on the crystal's structure and ground state.", "The magnetic order is undecided, since the lowest states are too close to rank with confidence."]}, "run_times": {"this_property": ["r²SCAN single point with electric field gradients, 2 runs (24 atoms): 33 s (243 k-points) and 53 s (576 k-points) on 16 vCPUs (Intel Xeon)."]}}